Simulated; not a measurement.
{"fragment": "AlH(CH3)2", "formula": "AlC2H7", "covered_by": "N(CH3)2*, 5 in the cell, or 3.6 a nm²", "face": "Al₃Ti(110)", "about": "Part of a network of reactions for the thermal atomic layer deposition of Al3Ti on itself. The slab was cut from the crystal at rev-vdW-DF2's lattice (a = 3.833, c = 8.610 Å), and is 8.1 Å thick, with its lowest 57% of atoms held and Al outermost. In rev-vdW-DF2 it had the lowest surface energy of 23 endings of 9 low-index faces that aren't polar, each in its smallest cell, at chemical potentials midway between those of the film's equilibria with its two neighbouring solids. In rev-vdW-DF2's tests of this slab with Cl, CO and an adatom, a finer k-mesh than the energies' moved an energy of adsorption by up to 0.03 eV (1.9%), a wider cell (where the site was the same) by 0.007 eV (0.5%), and more held layers by 0.07 eV (4.5%), where the percentages are of those energies' mean size.", "method": "Plane-wave PAW DFT in our DFT code. rev-vdW-DF2 made the structures and vibrations, from starts that learned potentials proposed, and r²SCAN+rVV10, optB88-vdW and RPBE are single points on those structures. optB88-vdW is close kin to rev-vdW-DF2, so their agreement shows little. RPBE has no dispersion, so it binds large fragments too weakly, to the slab and to each other. A star marks what is adsorbed. Energies are electronic, with no zero-point energy unless they say so. PET-MAD ran with D3 dispersion. The slab is Al66Ti18, with its lowest 48 atoms held, in a cell of 1.40 nm² by 27.5 Å, with a dipole correction. Its k-mesh is 2×2 shifted for structures and 3×3 shifted for energies, which are extrapolated from a Gaussian smearing of 0.2 eV. Each energy had a search for lower electronic states. rev-vdW-DF2's also tested for a magnet, and the other methods have spin only where it found one. In a bond or a structure the slab's atoms are marked (s) and the layer's (l), and z is from the slab's highest atom under the layer alone. Atoms count as bonded within 1.22 times the sum of their covalent radii plus 0.1 Å, and hollows of different stacking aren't told apart. Wavenumbers are with the slab held still, so by the reduced mass the stretch of a bond to one of its atoms is too low, by up to about half where that atom is much the lighter. The layer is held still too, so the stretch of a heavy atom's bond to one of its light atoms can be several times too low. The layer's copies are spectators, and whatever the equation names is added to them. Every structure has that same count, which stay whole on the slab but are arranged anew, and its energy is taken against the layer alone, as its own search arranged it, which needn't be the lowest way. What is added can squeeze the spectators into the rest of a small cell, which can cost more than on a wide face at this coverage. Only a metal atom that is added, bare or in a complex, may bond to spectators, and not if one of its ligands is their like. Any other bond to one counts as another species, and so as another step. Whether such a layer would form, or last at a process's temperature, isn't tested here.", "the_layer_alone_in_rev-vdW-DF2": {"copies_by_their_bonds": {"N to 2 Al": 5}}, "known_errors": ["Against 9 binding energies of H, O and small molecules on Ru, Rh and Ir, derived from measurements, the mean absolute error was 0.33 eV (29% of the mean size) in rev-vdW-DF2, 0.49 (43%) in r²SCAN+rVV10, 0.33 (29%) in optB88-vdW and 0.29 (25%) in RPBE. In rev-vdW-DF2, all of them were too strong. RPBE's error is mostly that of NH₃ and two alkanes, which it binds too weakly or not at all. In rev-vdW-DF2, 7 differences between them of over 0.2 eV (0.61 on average) were 25% off, and 100% had the right sign. So rev-vdW-DF2 missed our pass mark (0.2 eV and 25%, with differences under 50% off and 85% right in sign). Trends between faces are barely tested. No measured case had a halogen, a precursor or a large ligand, or was on Mo or a compound.", "In all 26 whole reactions that were checked against tabulated enthalpies (of metal halides, carbonyls and RuO₄), all four methods put the way from the gaseous precursor to the film too far uphill, by a mean 1.6 to 1.9 eV a molecule (47% to 57% of the mean size). Their spread doesn't show this error, and how it's shared among the steps is unknown.", "That check is of clean faces. Among spectators only two values were checked, water's binding among O on Ru and CO's barrier to burning among O on Rh (with 0.44 of a layer, against the measured 0.5), and the mean absolute error was 0.18 eV (20% of the mean size) in rev-vdW-DF2, 0.33 (37%) in r²SCAN+rVV10, 0.18 (21%) in optB88-vdW and 0.27 (30%) in RPBE. These are too few for a pass.", "A lower arrangement may exist. A fragment that is no step's reactant has seldom had such a start.", "Of 161 random states and tops on covered faces, a search twice as long from another seed found one lower by over 0.1 eV for 29 (18%), by 1.12 eV at most, and only a higher one for 25. It found one for 1 of the 2 that had none.", "In 14 random cases with no spin in the narrower cells, VASP's r²SCAN+rVV10 gave the saddles' heights over their two ends within 0.008 eV of this program's on average (1.0% of their mean size), and 0.04 eV at worst."], "search": "The learned potential PET-MAD relaxed 56 starts, and then 32 changes to the lowest. The starts brought the free molecule down onto the layer or into a hole in it, or took its poses from the clean face, so a lower form may lie behind a barrier. Some were set aside, as it broke up (6 starts). Another learned potential relaxed the lowest again. DFT relaxed 6 of the proposed structures.", "reaction": "AlH(CH3)2(g) → AlH(CH3)2*", "its_energy_eV": {"covered": {"rev-vdW-DF2": -1.15, "r²SCAN+rVV10": -1.28, "optB88-vdW": -1.25, "RPBE": 0.01, "range": "1.29 eV, 140% of their mean size (0.13 eV without RPBE)", "signs": "too near zero to tell"}, "clean": {"rev-vdW-DF2": -1.48, "r²SCAN+rVV10": -1.7, "optB88-vdW": -1.43, "RPBE": -0.81}}, "rise_from_the_clean_face_eV": {"rev-vdW-DF2": 0.33, "r²SCAN+rVV10": 0.43, "optB88-vdW": 0.18, "RPBE": 0.82, "range": "0.64 eV, 145% of their mean size (0.25 eV without RPBE)", "signs": "agree"}, "entrance": "PET-MAD pressed the molecule through the layer onto the slab and lifted it off in several ways, and DFT relaxed only the highest point of the lowest one or two, with the height of its centre held and springs that keep its bonds from stretching far, which can raise it. A point whose layer then moved by over 0.8 Å is passed over, so the easiest way in may be lower. It lay 3.6 Å from the slab, and at -0.34 eV against the free molecule in rev-vdW-DF2. So no clear barrier over the gas was seen, but the potential may hide one further in.", "in_rev-vdW-DF2": {"bonded": "Al to 1 Al and 1 Ti; H to 1 Al and 1 Ti; Al to a spectator's N", "bonded_on_the_clean_face": "Al to 2 Al and 1 Ti; C to 1 Al; H to 1 Al", "bonds_to_the_slab_Å": {"Al1–Al(s)": [3.02], "Al1–Ti(s)": [3.25], "H10–Ti(s)": [1.86], "H10–Al(s)": [2.02]}, "own_bonds_Å": {"Al1–C2": 1.99, "Al1–C6": 1.99, "Al1–H10": 1.79}, "bader_charge_e": -0.13, "bader_charges_e": {"Al1": 2.26, "C2": -0.69, "C6": -0.69}, "work_function_eV": {"the_layer_alone": 3.06, "with_it": 3.44}, "wavenumbers_cm-1": "87 99 136 159 174 185 193 265 308 388 551 557 598 630 648 677 709 1170 1174 1394 1397 1399 1416 1506 2896 2903 2953 2974 2975 2996", "to_the_nearest_spectators_Å": ["Al1–N(l) 1.98", "H7–H(l) 2.09", "H7–H(l) 2.24"], "structure_Å": "Al1 0.00 0.00 1.98; C2 1.02 -1.46 2.87; H3 1.15 -1.20 3.94; H4 0.44 -2.40 2.86; H5 2.03 -1.69 2.48; C6 -1.75 0.30 2.87; H7 -2.48 -0.44 2.52; H8 -2.19 1.30 2.72; H9 -1.63 0.16 3.97; H10 -0.60 -0.71 0.44; Ti(s) 0.00 -0.27 -1.26; Al(s) 1.38 1.94 0.12; Al(s) -1.32 -2.46 -0.25; N(l) 1.05 1.68 2.10; H(l) -4.30 0.55 2.66; H(l) -2.42 -2.39 3.61"}, "notes": ["AlH(CH3)2* is bound differently on the clean face (Al to 2 Al and 1 Ti; C to 1 Al; H to 1 Al), so the two faces' values are of unlike states."], "doubts": ["Some of these results are doubtful; see the notes after them."], "notes_on_the_results": {"doubts": ["In rev-vdW-DF2 2 of 6 starts of AlH(CH3)2* didn't stay as they were. The lowest of those became AlH(CH3)* + CH3*, 0.19 eV above the given state, which may be short-lived.", "On PET-MAD 6 of 56 starts of AlH(CH3)2* broke up, so it may split where it reaches the slab, as most of those starts put it in a ready hole in the layer. Its state is only the lowest that stayed whole.", "In rev-vdW-DF2 2 of 6 starts of AlH(CH3)2* on the clean face didn't stay as they were. The lowest of those became AlH(CH3)* + CH3*, 0.03 eV below the given state, which may be short-lived."]}, "run_times": ["a search for a fragment's layers with the learned potential PET-MAD (174 atoms): 5,195 s on 16 vCPUs (AMD EPYC).", "anneals by molecular dynamics, and relaxations with a learned potential, and not DFT (129 atoms): 114 s on one shared H100.", "relaxations with a learned potential, and not DFT, 2 runs (129 to 139 atoms): 2 s each on one shared H100.", "rev-vdW-DF2 relaxation of a slab in our DFT code, 11 runs (129 to 139 atoms): 82 to 213 s each on 16 vCPUs (AMD EPYC, Intel Xeon).", "rev-vdW-DF2 single point on a slab in our DFT code, with a search for lower electronic states, 5 runs (129 to 139 atoms): 27 to 338 s each on 16 vCPUs (AMD EPYC, Intel Xeon).", "a search for a fragment's poses with the learned potential PET-MAD (94 atoms): 1,845 s on 16 vCPUs (Intel Xeon).", "a search for a fragment's poses among spectators with the learned potential PET-MAD (139 atoms): 1,681 s on 16 vCPUs (Intel Xeon).", "r²SCAN+rVV10 single point on a slab in our DFT code, with a search for lower electronic states, 3 runs (129 to 139 atoms): 133 to 143 s each on 16 vCPUs (AMD EPYC).", "optB88-vdW single point on a slab in our DFT code, with a search for lower electronic states, 3 runs (129 to 139 atoms): 56 to 68 s each on 16 vCPUs (AMD EPYC, Intel Xeon).", "RPBE single point on a slab in our DFT code, with a search for lower electronic states, 3 runs (129 to 139 atoms): 38 to 76 s each on 16 vCPUs (AMD EPYC, Intel Xeon).", "rev-vdW-DF2 force constants of an adsorbate by finite differences in our DFT code, 2 runs (139 atoms): 388 to 456 s each on 16 vCPUs (AMD EPYC).", "rev-vdW-DF2 relaxation with a molecule's height held in our DFT code, with the learned potential PET-MAD choosing the steps, 2 runs (139 atoms): 108 to 182 s each on 16 vCPUs (AMD EPYC, Intel Xeon)."]}